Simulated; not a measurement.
{"formula": "Pd14PtIn", "space_group": "Amm2", "property": "plasma frequency and Fermi velocity", "method": {"name": "r²SCAN", "program": "The DFT code and BoltzTraP2 26.3.1", "known_error": "In our tests on 28 metals, its plasma frequencies missed the measured ones by 13% in the median and were mostly too high, most of all in the magnets Fe and FeSn, at 1.7 and 2.6 times the measured."}, "notes": ["BoltzTraP2 interpolated the bands from 7168 irreducible k-points. The sums over the Fermi surface are at 300 K, without spin–orbit coupling. The plasma frequency is Drude's, unscreened. All electrons are taken to have one mean free path λ, which isn't calculated. Correlations that make electrons heavier are left out.", "These are the figures of the magnetic order that is given, and can change much with that order."], "caution": "The crystal's structure or ground state is in some doubt; see the notes after the results.", "structure": {"cell": {"a": 9.123, "b": 5.57, "c": 9.597}, "sites": [["Pd", "2a", 0, 0, 0.0004], ["Pd", "2a", 0, 0, 0.5], ["Pd", "4c", 0.2479, 0, 0.6677], ["Pd", "4c", 0.2494, 0, 0.1681], ["Pd", "4d", 0, 0.2497, 0.2502], ["Pd", "4e", 0.5, 0.2497, 0.0858], ["Pd", "8f", 0.2492, 0.2494, 0.4179], ["Pt", "2b", 0.5, 0, 0.3345], ["In", "2b", 0.5, 0, 0.8351]], "relaxed_in": "r²SCAN", "starting_structure": "a calculated one from the Alexandria database"}, "values": {"plasma_frequency_eV": 4.09, "rms_fermi_velocity_1e5_m_per_s": 2.73, "resistivity_times_mean_free_path_1e-16_ohm_m2": 10.2, "lowest_plasma_frequency_eV": 3.25, "highest_plasma_frequency_eV": 4.46, "resistivity_times_mean_free_path_along_best_axis_1e-16_ohm_m2": 8.84, "resistivity_times_mean_free_path_along_worst_axis_1e-16_ohm_m2": 14.2, "spin_polarisation_of_current_percent": 17}, "ground_state": {"method": "r²SCAN", "program": "dft", "energy_above_hull_meV_per_atom": 26, "magnetic_order": "ferromagnetic"}, "notes_on_the_results": {"notes": ["The plasma frequency is 4.46 eV along b, 4.44 along c and 3.25 along a, with a root mean square of 4.09.", "The resistivity times λ is 8.84 × 10⁻¹⁶ Ω m² along b, 9.00 along c and 14.2 along a, with a harmonic mean of 10.2.", "The mean plasma frequency is 3.13 eV for the majority spin and 2.64 eV for the minority spin, which add in squares. In these sums the two spins have 0.27 and 1.04 states per eV and atom, with root-mean-square velocities of 4.61 and 1.98 × 10⁵ m/s. With one relaxation time, the current's spin polarisation is 17%, in favour of the majority spin.", "The remaining notes are on the crystal's structure and ground state.", "DFT often gives a metal weak moments that the real one lacks, so this one's may not be real."]}, "run_times": {"this_property": ["r²SCAN single point with band energies, 56 runs (16 atoms, 1,008 k-points, spin-polarised): from 2.5 min (bands at 203 k-points) to 6.8 min (bands at 257 k-points) on 16 vCPUs (Intel Xeon), summing to 3.7 h.", "BoltzTraP2, band interpolation and Boltzmann transport, 5 runs (16 atoms, 45 bands): from 17 s (154 irreducible k-points) to 68 s (2,712 irreducible k-points) on 4 vCPUs (AMD EPYC), summing to 2.5 min.", "BoltzTraP2, band interpolation and Boltzmann transport (16 atoms, 45 bands, 7,168 irreducible k-points): 3.5 min on 32 vCPUs (Intel Xeon).", "Together these used 61 vCPU-hours."]}}